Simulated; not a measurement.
{"formula": "TiVO4", "space_group": "C222_1", "property": "magnetocrystalline anisotropy and orbital moments", "method": {"name": "r²SCAN with spin–orbit coupling, by second variation with a local stand-in for r²SCAN's exchange–correlation kernel in the spins' response", "program": "dft", "known_error": "On insulators with first-row d³ or high-spin d⁵ ions in our tests, it missed the measured anisotropy by up to 0.35 meV per magnetic atom."}, "notes": ["The finest k-mesh has 2,400 points, with 83 empty bands and a smearing of 0.1 eV.", "An element's sites are numbered as they come in the structure.", "The remaining notes are on the crystal's structure and ground state.", "r²SCAN+U can choose the wrong magnetic order, or give one to a crystal that really has none.", "A U can give moments to a compound with one d electron that really has none, as it does the metal SrVO₃, and VO₂, whose ions really pair."], "caution": "Some of these results are doubtful; see the notes after them.", "values": {"anisotropy_constant_MJ_per_m3": null}, "structure": {"cell": {"a": 5.295, "b": 9.607, "c": 5.304}, "sites": [["Ti", "4a", 0.2399, 0, 0], ["V", "4b", 0, 0.2549, 0.25], ["O", "4b", 0, 0.0372, 0.25], ["O", "4b", 0, 0.4493, 0.25], ["O", "8c", 0.2451, 0.2098, 0.0144]], "relaxed_in": "r²SCAN+U (U = 1.4 eV on Ti and 1 eV on V)", "starting_structure": "a calculated one from the Materials Project"}, "ground_state": {"method": "r²SCAN+U", "program": "dft", "energy_above_hull_meV_per_atom": 30, "magnetic_order": "ferromagnetic"}, "notes_on_the_results": {"notes": ["None of the figures below is given as a value, since r²SCAN loses the gap that the crystal has in its ground state.", "Spin–orbit coupling is added to the collinear state by second variation. In r²SCAN the spin moments within atomic spheres are V 0.81, O3 −0.04 μB. This calculation leaves out the U, so its moments and gap differ from the ground state's. The net spin moment gives μ₀M = 0.17 T.", "The easiest direction comes out as b. Spins along a cost 0.0250 meV per magnetic atom more, and along c, the hardest, 0.0266. The barrier between the first two is K = 0.059 MJ/m³, to within about 0.058 from the k-points and their smearing.", "Orbital moments within atomic spheres, in second variation, with the spins along b and then along a, and positive where parallel to the atom's spin: V −0.023 and −0.022 μB.", "The remaining notes are on the crystal's structure and ground state.", "Another structure of this formula, one from Alexandria in space group C2/m, lies 25 meV per atom below the crystal."]}, "run_times": {"this_property": ["r²SCAN single point with force-theorem magnetic anisotropy (12 atoms, 5×5×5 k-mesh, spin-polarised): 73 s on 4 vCPUs (AMD EPYC).", "r²SCAN single point with force-theorem magnetic anisotropy, 2 runs (12 atoms, 300 k-points, spin-polarised): 44 s and 2.6 min (2,400-point k-mesh for the non-self-consistent bands) on 16 vCPUs (AMD EPYC).", "pymatgen, Ewald sums of magnetic dipoles: 1 s on 4 vCPUs (AMD EPYC).", "Together these used 58 vCPU-minutes."]}}